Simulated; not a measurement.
{"formula": "BaIn2O4", "space_group": "P2_1/c", "property": "point defect", "of": {"defect": "interstitial Ba"}, "method": {"name": "HSE06 supercell at one k-point, with the atoms relaxed from where r²SCAN left them after a search in PBEsol, and corrected for its size, with r²SCAN's changes of energy in a larger supercell of 224 atoms", "program": "VASP 6.6.1, with our DFT code for the band gap and the permittivities, and pydefect 0.10.1 for the correction", "known_error": "This sort of defect wasn't checked systematically, but donors' levels deeper than 0.1 eV were 0.3 eV from measured ones on average, and anion vacancies' 0.5 eV; those tests had no larger supercell and no relaxation in the hybrid."}, "notes": ["Charges from +2 to 0 were calculated, in a supercell of 112 atoms whose images lie 11.7 Å apart. There, at one mean-value k-point, away from Γ, VASP relaxed 63 defect structures with PBEsol, and then, with r²SCAN, the best at each charge that the defect held. A relaxation stops, often at its first step in the second functional, once it is predicted to gain under 4 meV more in the first or 8 meV in the second, and that gain is counted. One that runs out of steps may have up to 50 meV left. The size correction (after Kumagai and Oba) uses a static permittivity of 16 to 33 by axis.", "Only its likeliest places were calculated, so a lower one may have been missed. Only the nearest neighbours are listed, so longer bonds may be left out.", "The remaining notes are on the crystal's structure and ground state.", "The gap of an oxide of Zn, Cd, In or tetravalent Sn in r²SCAN is often half the real one."], "caution": "Some of these results are doubtful; see the notes after them.", "structure": {"cell": {"a": 10.424, "b": 5.847, "c": 14.478, "beta": 110.06}, "sites": [["Ba", "4e", 0.0799, 0.2438, 0.4384], ["Ba", "4e", 0.2461, 0.7436, 0.3092], ["In", "4e", 0.0821, 0.2433, 0.1864], ["In", "4e", 0.2729, 0.7496, 0.5701], ["In", "4e", 0.3784, 0.2457, 0.6929], ["In", "4e", 0.4445, 0.2462, 0.4462], ["O", "4e", 0.0089, 0.0175, 0.2677], ["O", "4e", 0.0914, 0.6948, 0.4463], ["O", "4e", 0.1881, 0.0419, 0.6149], ["O", "4e", 0.2155, 0.5069, 0.6543], ["O", "4e", 0.2833, 0.2025, 0.8168], ["O", "4e", 0.367, 0.5755, 0.9803], ["O", "4e", 0.419, 0.0523, 0.065], ["O", "4e", 0.4614, 0.5958, 0.1917]], "relaxed_in": "r²SCAN", "starting_structure": "a calculated one from the Materials Project"}, "values": {"host_band_gap_eV": 2.78, "stable_charges": null, "transition_levels": [{"charges": "+2/+1", "above_valence_band_eV": null, "below_conduction_band_eV": null}, {"charges": "+1/0", "above_valence_band_eV": null, "below_conduction_band_eV": null}]}, "ground_state": {"method": "r²SCAN", "program": "our DFT code", "energy_above_hull_meV_per_atom": 20, "magnetic_order": "none"}, "notes_on_the_results": {"notes": ["VASP then relaxed the perfect cell and two of the defect's structures in HSE06, on the same lattice. The perfect cell's atoms moved by up to 0.03 Å, which gained 0.05 eV, and the defect's structures were given the same moves beforehand. The valence-band top is the perfect cell's highest level, moved by r²SCAN's step from its k-point to the true top. The gap of 2.78 eV is HSE06's by our DFT code on r²SCAN's structure, plus the 0.07 eV by which relaxing widened it at the cell's k-point.", "With r²SCAN, VASP also relaxed the states that are stable or nearly so in a larger supercell, of 224 atoms whose images lie 14.7 Å apart, and corrected them likewise. That changed their energies by −0.10 eV at +2 and −0.13 eV at +1. HSE06 wasn't run in that cell, and its energies at those charges are given the same changes.", "As the Fermi level rises through the gap, the defect's charge seems to go from +2 to +1, then 0. (+2/+1) isn't settled: at a charge of +1, the study in r²SCAN, with self-interaction taken out, traps its electron, and the hybrid binds it less than that study does, and by under 0.6 eV if at all, starting from a structure from that study. (+1/0) isn't settled: at a charge of +1, the study in r²SCAN, with self-interaction taken out, traps its electron, and the hybrid binds it less than that study does, and by under 0.6 eV if at all, starting from a structure from that study. It isn't known whether the defect can turn negative.", "Counting from the valence-band top, the study from r²SCAN's energies, in HSE06's gap of 2.71 eV on r²SCAN's structure, has (+2/+1) at 2.00 eV; (+1/0) not settled. That study's energy at a charge of +1 isn't plain r²SCAN's, whose self-interaction tends to spread a carrier. The trapped electron's energy is taken from its orbital, as calculated in the same structure without that carrier. Not all of that study's levels are settled.", "At a charge of +2, it has 6 O at 2.38 to 2.77 Å and 1 In at 2.86 Å, and one In atom has moved 1.9 Å away from it.", "The defect's own relaxation in HSE06 gained 0.14 eV at +2. With self-interaction taken out, the study in r²SCAN traps an electron 0.70 eV from the conduction-band bottom, at a charge of +1. Methods can differ by half an eV or more on such a carrier, even on one structure.", "These further numbers aren't settled. A state at a charge of +1 isn't counted, since a carrier is bound less than in r²SCAN with its self-interaction taken out. If it is counted, then by HSE06's own states, at +2 and +1, (+2/+1) lies 0.38 eV below the conduction-band bottom.", "HSE06 often makes so wide a gap too narrow, by a few tenths of an eV or, in the widest, by over 2 eV, so levels may lie further from one edge or both than is given, and one just inside the true gap may be missed.", "The remaining notes are on the crystal's structure and ground state.", "The crystal lies 20 meV per atom above another structure of this formula, one from OQMD in space group P2_1/m."]}, "run_times": {"this_property": ["Our DFT code, r²SCAN single point (56 atoms, 12 k-points): 59 s on 4 vCPUs (Intel Xeon Platinum 8124M).", "Our DFT code, HSE06 single point with band energies (56 atoms, 12 k-points, bands at 7 k-points): 13 min on 32 vCPUs (Intel Xeon).", "Our DFT code, r²SCAN single point with band energies (56 atoms, 30 k-points, bands at 4 k-points): 38 s on 4 vCPUs (Intel Xeon 6975P-C).", "Our DFT code, r²SCAN DFPT Γ-point phonons, permittivity and Born charges with their ground state (56 atoms, 18 k-points, further k-points of its own for the field's response): 10 min on 16 vCPUs (AMD EPYC).", "pydefect, finite-size charge corrections, 44 runs: 2 to 9 s each on 4 vCPUs, summing to 2.0 min.", "Its runs, timed or not, include those on the perfect crystal, and the semilocal search for the defect's structures."]}}